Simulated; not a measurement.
{"formula": "I", "space_group": "Cmce", "property": "the electronic and static permittivities, Born charges and optical vibrations at Γ", "method": {"name": "the dielectric response, starting from the crystal as relaxed in PBE", "program": "our DFT code", "run_in": "PBE", "as_run": ["Our DFT code calculated the response to a field and the vibrations at Γ by perturbation theory in PBE, for the relaxed crystal."], "by_quantity": ["birefringence: PBE, of the electrons alone, at long wavelengths; in size", "refractive index: PBE, of the electrons alone, at long wavelengths"], "in_general": "Perturbation theory gives the electronic permittivity and, except in most magnets, the Born charges. Where it can't take the ground state's functional, another stands in. Harmonic vibrations give the ions' part. Against measurements, r²SCAN's electronic permittivity was typically 5% off (HSE06's 2%), at worst 31% high or 66% low, and the top frequency 3%. Across 120 crystals, r²SCAN's static permittivity was typically 4% off below 20, and 21% above. Our DFT code gives the electrons' response and force constants. A repeat uses VASP. Our own scripts take slopes where runs give only forces or Berry phases, impose symmetry and sum rules, find the modes, and apply Gonze and Lee's formulas.", "caveats": ["In our tests r²SCAN's ε∞ was 7% above measurement in GaAs, but 29% in Cu₂O, whose band edge has d states."]}, "notes": ["Our DFT code calculated the response to a field and the vibrations at Γ by perturbation theory in PBE, for the relaxed crystal."], "caution": "Some of these results are doubtful; see the notes after them.", "values": {"electronic_permittivity": 9.86, "static_permittivity": null, "refractive_index": 3.14, "birefringence": 2.73, "lowest_optical_vibration_at_Γ_in_cm⁻¹": -39, "highest_vibration_at_Γ_without_the_longitudinal_shift_in_cm⁻¹": 163, "highest_vibration_at_Γ_with_the_longitudinal_shift_in_cm⁻¹": 163}, "structure": {"cell": {"a": 9.093, "b": 4.615, "c": 9.824}, "sites": [["I", "8f", 0, 0.1596, 0.122]], "relaxed_in": "PBE", "starting_structure": "a measured one from the Crystallography Open Database"}, "notes_on_the_results": {"notes": ["Electronic permittivity ε∞, with the ions held: 2.40 along a, 8.87 along b and 18.31 along c, with a mean of 9.86. Well below the gap and above the vibrations, the mean gives a refractive index of 3.140, and the birefringence is 2.730. In PBE, whose gaps are usually too narrow, the least direct gap is only 1.07 eV, so the index and the figures that follow from it may be too large. In our tests r²SCAN's ε∞ was 7% above measurement in GaAs, but 29% in Cu₂O, whose band edge has d states.", "Born charges in e, as means over directions: I 0.00 (principal values −2.38, 0.00 and +2.38).", "The static permittivity is too unsure to count as a result. A vibration at Γ is imaginary, at 39i cm⁻¹, so in PBE the crystal would distort, unless zero-point motion or heat holds it. The ions' response holds only at a minimum. Moving the atoms along the vibration at 39i cm⁻¹ would lower the space group to Cmc2_1. From the electrons and the real vibrations alone, the static permittivity would be 2.40 along a, 13.9 along b and 18.3 along c, with a mean of 11.5.", "Optical vibrations at Γ, without the longitudinal shift, in cm⁻¹: 39i*, 25, 33, 57, 63*, 73, 82, 151, 163. Those marked * are infrared-active. With the field that a long polar wave brings, the polar vibrations reach 79 cm⁻¹ at most, so the highest frequency is still the 163 of one that isn't polar."], "on_the_method": {"caveats": ["In PBE, whose gaps are usually too narrow, the least direct gap is only 1.07 eV, so the index and the figures that follow from it may be too large.", "The static permittivity is too unsure to count as a result. A vibration at Γ is imaginary, at 39i cm⁻¹, so in PBE the crystal would distort, unless zero-point motion or heat holds it.", "Its layers, chains or molecules are all but unbound in this functional, so its volume probably depends on where the relaxation stopped."]}}, "run_times": {"this_calculation": ["Our DFT code, PBE DFPT Γ-point phonons, permittivity and Born charges with their ground state (4 atoms, 120 k-points, 2,160-point non-uniform k-mesh for the field's response in a reduced basis): 7.4 min on 4 vCPUs (AMD EPYC)."]}}